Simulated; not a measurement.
{"material": "amorphous Ta₀.₆Hf₀.₄O₂.₃ on Ge₇Sn", "family": "amorphous insulators on silicon, germanium and other cubic channels", "design": {"channel": "Ge7Sn", "host": "Ta", "guest": "Hf", "share": 0.4, "nitrogen": 0}, "what": "one cell of amorphous Ta₀.₆Hf₀.₄O₂.₃", "formula": "Hf12Ta18O69", "method": "Quenched from the melt with the learned potential PET-MAD, which also gave the vibrations, and relaxed with its cell in r²SCAN (our DFT code). The gap with vibrations is from one snapshot, so its difference from the gap at rest is noisy. A gap is at Γ. It passes over one filled level for every 20 anions, and up to as many empty ones that are spread over fewer than ten atoms. The optical permittivity is from r²SCAN in VASP.", "check_against_measurements": {"summary": "This method failed its check, against internal photoemission from one group on 12 channels and photoemission from seven groups on silicon. Between channels, a change in the insulator's conduction edge over the channel's valence edge was 0.68 eV off (root mean square), where 0.5 was allowed and predicting no change gives 0.70. A change of insulator was 0.69 eV off for electrons, against 0.64, and 0.87 for holes, against 0.92. Without silica, both were about twice as far off as predicting no change. Against internal photoemission, the conduction edges of insulators other than silica lay 0.5 eV too low on silicon, on average, and 0.5 eV too high on germanium. Barriers for holes were 0.7 eV too high on average, and Al₂O₃'s and HfO₂'s on silicon 0.9 to 2.3 eV too high. Nine of the alloy channels weren't compared, SiGe among them. The channel's gap, which the barrier for electrons subtracts, is unchecked, as are the density, the permittivity and the bonds.", "properties": {}}, "caveats": ["By our own rule, a cell is partly crystallised if its cations' strongest Bragg peak is over half a perfect crystal's. Glassy ones have 0.15 to 0.4 of it, and some lie between.", "The hybrid's gaps of these glasses can miss those of real films by about 2 eV either way. Silica's is 9.9 eV against a measured 8.9 (Afanas'ev and Stesmans, 2000)."], "quench_ps": 14.1, "partly_crystallised": false, "density_g_cm3": 7.136, "optical_permittivity_zz": 3.797, "gap_ev": {"r2scan": 4.016, "hse06": 5.103, "dielectric_dependent_pbe0": 5.999, "dielectric_dependent_pbe0_with_vibrations": 5.753}, "cations": {"Hf": {"anions_around": 6.0, "median_bond_angstrom": 2.083}, "Ta": {"anions_around": 5.611, "median_bond_angstrom": 1.963}}, "largest_force_left_ev_angstrom": 0.044, "structure_from_learned_potential": {"lattice_angstrom": [[11.512, 0.0, 0.0], [0.0, 11.512, 0.0], [0.0, 0.0, 11.512]], "sites_fractional": [["Hf", 0.1032, 0.3608, 0.6484], ["Hf", 0.0081, 0.9977, 0.2142], ["Hf", 0.0825, 0.6537, 0.6411], ["Ta", 0.4573, 0.8714, 0.7294], ["Ta", 0.2407, 0.0905, 0.0961], ["O", 0.7602, 0.27, 0.5679], ["O", 0.2929, 0.1389, 0.4268], ["Ta", 0.606, 0.9133, 0.3848], ["O", 0.7469, 0.9906, 0.9163], ["O", 0.0568, 0.496, 0.5309], ["O", 0.8773, 0.9215, 0.1225], ["O", 0.4817, 0.4971, 0.1707], ["O", 0.5446, 0.056, 0.4424], ["Hf", 0.6833, 0.251, 0.2001], ["O", 0.8511, 0.128, 0.7714], ["O", 0.6193, 0.8765, 0.7526], ["O", 0.7186, 0.6241, 0.1793], ["O", 0.6527, 0.8077, 0.0268], ["O", 0.2917, 0.7873, 0.3567], ["O", 0.3778, 0.9133, 0.574], ["O", 0.9089, 0.0584, 0.5119], ["O", 0.3526, 0.3563, 0.369], ["Hf", 0.5077, 0.4365, 0.3309], ["O", 0.2306, 0.1013, 0.6746], ["Ta", 0.6121, 0.1915, 0.5228], ["O", 0.3979, 0.3243, 0.9], ["Ta", 0.2237, 0.258, 0.3246], ["Ta", 0.272, 0.4351, 0.8677], ["O", 0.9598, 0.8815, 0.3586], ["O", 0.5905, 0.542, 0.9592], ["O", 0.6578, 0.089, 0.6484], ["O", 0.1582, 0.4204, 0.2481], ["O", 0.3363, 0.9802, 0.1603], ["O", 0.1441, 0.5125, 0.7445], ["O", 0.2875, 0.4415, 0.0438], ["Ta", 0.8129, 0.5058, 0.2358], ["Ta", 0.8953, 0.9014, 0.511], ["O", 0.8532, 0.8987, 0.6807], ["O", 0.4617, 0.7266, 0.6449], ["O", 0.2977, 0.1185, 0.9463], ["Ta", 0.843, 0.2742, 0.7138], ["O", 0.3684, 0.8141, 0.8482], ["O", 0.6923, 0.1002, 0.1223], ["O", 0.2159, 0.7019, 0.5356], ["Ta", 0.2642, 0.0262, 0.5395], ["Ta", 0.3989, 0.3838, 0.5717], ["Ta", 0.1209, 0.7874, 0.3938], ["O", 0.0835, 0.2963, 0.4052], ["Ta", 0.7425, 0.9891, 0.754], ["O", 0.9421, 0.6242, 0.744], ["O", 0.7378, 0.8749, 0.471], ["Hf", 0.7018, 0.4164, 0.9583], ["O", 0.8875, 0.5738, 0.3645], ["O", 0.4322, 0.5364, 0.4723], ["O", 0.9714, 0.2629, 0.5934], ["O", 0.8486, 0.5167, 0.9482], ["O", 0.1514, 0.1236, 0.2521], ["Ta", 0.2205, 0.7373, 0.8953], ["Ta", 0.138, 0.5158, 0.1038], ["O", 0.786, 0.3736, 0.1176], ["O", 0.3023, 0.2421, 0.1602], ["O", 0.3773, 0.4531, 0.7126], ["O", 0.8992, 0.3693, 0.3316], ["O", 0.9613, 0.378, 0.7771], ["O", 0.6809, 0.4291, 0.3066], ["Hf", 0.4336, 0.3472, 0.0859], ["O", 0.1299, 0.8646, 0.2438], ["Ta", 0.728, 0.9458, 0.0761], ["O", 0.2069, 0.299, 0.783], ["O", 0.9806, 0.5187, 0.1692], ["O", 0.1414, 0.7697, 0.7592], ["O", 0.7251, 0.3455, 0.802], ["O", 0.2475, 0.336, 0.5581], ["O", 0.0908, 0.0388, 0.0636], ["O", 0.4569, 0.2334, 0.6341], ["O", 0.2153, 0.838, 0.0178], ["O", 0.4456, 0.7408, 0.1453], ["O", 0.3066, 0.5969, 0.8875], ["Ta", 0.0315, 0.4758, 0.3637], ["Hf", 0.8946, 0.2168, 0.4249], ["Hf", 0.3488, 0.1758, 0.7912], ["O", 0.6495, 0.9117, 0.2347], ["O", 0.5177, 0.2808, 0.2387], ["O", 0.9165, 0.125, 0.2832], ["O", 0.0968, 0.634, 0.3481], ["O", 0.9987, 0.766, 0.5343], ["O", 0.1068, 0.4298, 0.9517], ["O", 0.44, 0.0324, 0.767], ["Hf", 0.5797, 0.6623, 0.0824], ["Hf", 0.2939, 0.8071, 0.1744], ["O", 0.08, 0.6398, 0.9586], ["Hf", 0.3865, 0.7061, 0.4955], ["O", 0.5953, 0.299, 0.0348], ["Ta", 0.9841, 0.5301, 0.8677], ["O", 0.5527, 0.3448, 0.4863], ["O", 0.1397, 0.9399, 0.4918], ["O", 0.2182, 0.6438, 0.1454], ["O", 0.5175, 0.7845, 0.4028], ["O", 0.7111, 0.1933, 0.378]]}, "structure_after_r2scan": {"lattice_angstrom": [[11.672, 0.028, 0.055], [0.028, 11.239, -0.144], [0.055, -0.144, 11.538]], "sites_fractional": [["Hf", 0.1105, 0.3591, 0.6315], ["Hf", 0.0049, 0.9924, 0.2141], ["Hf", 0.0895, 0.6607, 0.6475], ["Ta", 0.4539, 0.8656, 0.7323], ["Ta", 0.2312, 0.07, 0.0854], ["O", 0.7526, 0.2708, 0.5739], ["O", 0.306, 0.1524, 0.4149], ["Ta", 0.6029, 0.9103, 0.3829], ["O", 0.7633, 0.9774, 0.9176], ["O", 0.0551, 0.5036, 0.5363], ["O", 0.8784, 0.904, 0.1286], ["O", 0.4946, 0.5002, 0.1727], ["O", 0.5331, 0.0499, 0.4559], ["Hf", 0.6786, 0.2501, 0.1959], ["O", 0.8558, 0.1196, 0.7636], ["O", 0.6118, 0.8781, 0.7657], ["O", 0.7187, 0.6219, 0.1884], ["O", 0.6545, 0.8005, 0.03], ["O", 0.2922, 0.7855, 0.3549], ["O", 0.3772, 0.9006, 0.5701], ["O", 0.8961, 0.0514, 0.517], ["O", 0.3455, 0.3755, 0.3151], ["Hf", 0.5071, 0.4347, 0.3332], ["O", 0.2344, 0.118, 0.6534], ["Ta", 0.605, 0.1869, 0.5346], ["O", 0.3904, 0.3162, 0.9094], ["Ta", 0.2274, 0.2592, 0.3105], ["Ta", 0.2725, 0.4397, 0.8736], ["O", 0.9627, 0.8738, 0.3622], ["O", 0.5989, 0.5429, 0.9561], ["O", 0.6572, 0.083, 0.654], ["O", 0.1409, 0.4129, 0.2369], ["O", 0.3376, 0.9845, 0.1722], ["O", 0.148, 0.5148, 0.7421], ["O", 0.2853, 0.4458, 0.0504], ["Ta", 0.8138, 0.5032, 0.241], ["Ta", 0.8863, 0.8917, 0.5099], ["O", 0.8418, 0.8806, 0.6771], ["O", 0.4641, 0.7182, 0.646], ["O", 0.2821, 0.1012, 0.9341], ["Ta", 0.85, 0.2699, 0.7102], ["O", 0.3613, 0.8186, 0.8504], ["O", 0.6996, 0.0977, 0.1153], ["O", 0.2177, 0.7026, 0.5349], ["Ta", 0.2829, 0.0333, 0.5261], ["Ta", 0.4182, 0.4038, 0.5973], ["Ta", 0.1223, 0.7905, 0.3959], ["O", 0.1136, 0.3177, 0.4224], ["Ta", 0.7429, 0.9809, 0.7579], ["O", 0.9455, 0.6299, 0.742], ["O", 0.7331, 0.8634, 0.4627], ["Hf", 0.7062, 0.4126, 0.9607], ["O", 0.8855, 0.5687, 0.3739], ["O", 0.4365, 0.5364, 0.479], ["O", 0.9689, 0.264, 0.5806], ["O", 0.852, 0.5132, 0.9427], ["O", 0.1465, 0.1223, 0.2479], ["Ta", 0.2101, 0.7502, 0.9078], ["Ta", 0.1295, 0.5192, 0.1039], ["O", 0.7881, 0.3703, 0.1175], ["O", 0.2964, 0.2274, 0.1412], ["O", 0.3923, 0.4681, 0.7422], ["O", 0.9096, 0.3582, 0.3358], ["O", 0.9712, 0.3756, 0.7676], ["O", 0.6832, 0.4194, 0.3084], ["Hf", 0.427, 0.3442, 0.0937], ["O", 0.1306, 0.8654, 0.2456], ["Ta", 0.7348, 0.9367, 0.077], ["O", 0.2113, 0.3059, 0.7767], ["O", 0.9729, 0.5247, 0.1678], ["O", 0.1439, 0.7816, 0.7673], ["O", 0.7349, 0.3384, 0.8058], ["O", 0.2741, 0.3651, 0.5614], ["O", 0.0741, 0.0411, 0.0626], ["O", 0.4692, 0.2439, 0.6497], ["O", 0.2189, 0.8687, 0.0242], ["O", 0.4407, 0.7394, 0.1305], ["O", 0.2939, 0.6069, 0.8996], ["Ta", 0.0327, 0.4735, 0.3688], ["Hf", 0.8723, 0.2099, 0.4278], ["Hf", 0.341, 0.1755, 0.7932], ["O", 0.6465, 0.9179, 0.2342], ["O", 0.5161, 0.2731, 0.2397], ["O", 0.9086, 0.1156, 0.2892], ["O", 0.0971, 0.6321, 0.3469], ["O", 0.0096, 0.7762, 0.5401], ["O", 0.1079, 0.436, 0.9512], ["O", 0.4306, 0.033, 0.7489], ["Hf", 0.5799, 0.654, 0.0886], ["Hf", 0.2981, 0.811, 0.1794], ["O", 0.0701, 0.6524, 0.955], ["Hf", 0.386, 0.7135, 0.4962], ["O", 0.5921, 0.3011, 0.0385], ["Ta", 0.9848, 0.5321, 0.8617], ["O", 0.5438, 0.3397, 0.4835], ["O", 0.1568, 0.9527, 0.4798], ["O", 0.2068, 0.6563, 0.134], ["O", 0.5152, 0.7777, 0.3917], ["O", 0.7012, 0.1819, 0.3839]]}, "run_times": ["r²SCAN and HSE06 on the channel's crystal in our DFT code (8 atoms): 55 s on 16 vCPUs (Intel Xeon).", "melt, quench and vibrations of the glass with PET-MAD, 6 runs (99 atoms): 2,014 to 2,420 s each on 4 vCPUs (AMD EPYC).", "r²SCAN relaxation of the glass in our DFT code, 6 runs (99 atoms): 110 to 450 s each on 16 vCPUs (AMD EPYC, Intel Xeon).", "levels of the glass in our DFT code, once with HSE06 and twice with dielectric-dependent PBE0, 6 runs (99 atoms): 310 to 580 s each on 16 vCPUs (AMD EPYC, Intel Xeon).", "melt and quench of the insulator on the channel with PET-MAD, 10 runs (236 atoms): 723 to 1,510 s each on 16 vCPUs (AMD EPYC).", "r²SCAN relaxation of the stack in our DFT code, 10 runs (236 atoms): 329 to 1,243 s each on 16 vCPUs (Intel Xeon)."]}